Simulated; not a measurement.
{"subject": "A step of wet etching: the Si–H bond of Si(SiH₃)₂F–H, attacked in water by H₂O₂ with F⁻, as an oxidant, with 3 further water molecules", "context": "The cluster is a free molecule that stands for one site of silicon, with no lattice to hold it. The etchant is met in buffered HF with H₂O₂. Clusters and etchants are crossed systematically, so this needn't be a workable etch, and one step's rate isn't a film's etch rate.", "cluster_smiles": "F[Si:1]([SiH3])([SiH3])[H:2]", "etchant_smiles": "[OH:3][OH:4].[F-]", "numbered_atoms": "1 is the centre, 2 leaves it, and 3 or an atom like it attacks, and parts from 4. Protons on N, O, S and halogens are free to move, so the names are of the starting forms.", "total_charge": -1, "method": {"search": "A learned potential (OrbMol-v2), with a correction for the solvent that we fitted to DFT, searched at random for the complexes, intermediates and saddles, with protons passing directly or by way of the other molecules. It kept only paths on which the named etchant breaks the named bond, though a water may bind the centre too, and which leave the cluster's other bonds whole. So an attack by another of the molecules, on another bond or on a capping group may be faster. Most of that search ran on a quicker network that we taught to copy the potential, which then refined the lowest. All structures are closed shells, so no path by way of radicals, or of the solid's own electrons and holes, was searched.", "structures_and_vibrations": "B3LYP-D4 in PySCF, in a C-PCM continuum of water with SMD's radii (but at least 2 Å for metals), then converged the lowest candidates, followed each saddle downhill to both its ends by relaxations in short steps, and gave the vibrations, by differences of its forces. Its basis is def2-SVP on H to F, and def2-TZVP on heavier atoms without the main groups' f functions, with diffuse functions on N, chalcogens and halogens. Every structure, vibration and energy here is from DFT or beyond. ", "energies": "Final energies are single points by PySCF, in the def2-TZVPD basis with density fitting, in SMD's continuum of water at 25 °C, with SMD18's radii for Br and I and at least 2 Å for each metal. Elements past Kr have def2's scalar-relativistic core potentials, and there is no other relativity, no spin–orbit coupling and no counterpoise correction. The second continuum is C-PCM, with 1.2 times the van der Waals radii (1.32 Å for H, and at least 2.4 Å for metals) and no surface tensions. The values in a vacuum are on the same structures. There most ions with two or more negative charges don't bind their last electrons, which only the basis holds in. CCSD(T) is a composite estimate of its basis limit in a vacuum, with ωB97M-V's solvation energy added: Hartree–Fock in quadruple zeta, MP2's correlation extrapolated from triple and quadruple zeta (both by PySCF), and Psi4's DLPNO-CCSD(T) less its local MP2 in triple zeta, with its normal cut-offs, but for a tight one on pairs and looser ones on triples. The bases are jun-cc-pV(n+d)Z for H, B to F and Al to Cl, cc-pwCVnZ for the d block, and aug-cc-pwCVnZ less its highest diffuse shell for the heavier p block, with core potentials from Cu on. The d block's outer cores and the heavier p block's d shells are correlated, and other cores are frozen. On 14 small reactions of ours, the local approximation was 0.014 eV (0.6% of their mean size) from canonical CCSD(T) on average, and at most 0.04 eV (3%), and bound every complex a little too weakly.", "charges_and_bond_orders": "Charges, Wiberg's bond orders (both in intrinsic atomic orbitals) and frontier levels are ωB97M-V's in SMD. Atoms are numbered by their lines in that point's own structure, and angles are in degrees.", "free_energies": "A free energy adds to each method's energy the zero-point and thermal terms of a rigid rotor and harmonic oscillator, with Grimme's free-rotor entropy for soft modes, at 1 mol/L. Each state is the lowest arrangement that was found for it, with no symmetry number or entropy of conformers, so values are for one bond. Changes of conformer and of hydrogen bonds, the moves of protons away from an intermediate's centre or within the reactants' and products' complexes, and a metal's uptake of water are all taken to be fast.", "barriers_and_rates": "The barrier is the largest rise in free energy along the path, from the separate reactants, their complex, or any intermediate that is reached before that rise's top. B3LYP-D4, with estimated thermal terms, judges which minima off the path are so reached. But where such a minimum seemed deep enough to raise the barrier, and its way in lay within about 30 kJ/mol of that top, ωB97M-V at 25 °C settles it for all methods. Every method's barrier is along the path that is lowest by ωB97M-V, which needn't be its own lowest. Rates are Eyring's, with no tunnelling or recrossing. The continuum is that of pure water at 25 °C at every temperature, which is a rough stand-in for a hot or concentrated bath, and its own entropy is counted in the energy. Bringing molecules together costs a gas's entropy here, so a barrier from the separate reactants probably grows too fast with temperature, by roughly 15 kJ/mol in 100 K, and these rates give no reliable activation energy."}, "known_errors": "These calculations missed their check against measurements, in every method. On 31 measured rates of molecules in water, ωB97M-V's barriers are 13 kJ/mol (17%) off on average, which is over a hundredfold in rate. It orders 49 of 53 clearly different pairs of molecules' rates rightly, but its differences are about as far off as the measured ones are large. Against 19 etch rates of Si, Ge and their compounds, each taken as one site's barrier, it's 27 kJ/mol (30%) off, and orders only 16 of 21 clear pairs rightly, so it doesn't predict selectivities. Its 22 activation energies are 30 kJ/mol (51%) too low on average. No molecule tested an oxidation, fluoride's attack on Si, or any bond of Si or Ge but Si–O, and nothing tested HfO₂, ZrO₂, a low-k film or any III–V compound but AlN. For Si–Si and Si–H bonds, ωB97M-V's barriers are 4 kJ/mol (5%) off on average against five etch rates of silicon, in baths with no oxidant. In our oxidations by peroxides, ωB97M-V is on average 14 kJ/mol (about 12% of the barrier) above CCSD(T) at 100 highest saddles whose O–O is over 1.7 Å, by up to 49, but on average level with it at 292 shorter ones. So a barrier with a long O–O is probably too high, and its choice between two mechanisms with unlike O–O lengths is unreliable. The products' complex is the lowest oxidised form that was found, which may lie further steps beyond the last saddle. In our own tests, three new searches in place of the one, with an earlier and less thorough way of following them up, moved 102 barriers by 4 kJ/mol (6%) on average, 13 of them by over 10, and by at most 26. Converging and vibrating the structures again in a triple-zeta basis on every atom moved 21 smaller cases' barriers by 1.2 kJ/mol (1.4%) on average, and by at most 4. The forces leave out the grid's response. Adding it, on a finer grid, moved 34 structures' free energies by 0.3 kJ/mol on average (0.4% of a typical barrier), and by at most 3.", "separate_reactants": {"about": "The zero of every level is the cluster alone at 1 mol/L, and the etchant together with its waters at 1 mol/L, each in the continuum. That leaves out the coming together of F⁻ and H₂O₂ from a dilute bath, whose free energy is −6 kJ/mol by ωB97M-V at 1 mol/L, from three waters round each. The etchant's waters are arranged as in a further search, for forms with fewer hydrogen bonds, whose softer vibrations lower the free energy. ", "cluster": {"centre": "Si2", "centre's_charge": 0.74, "centre's_neighbours": [{"atoms": "Si2–H5", "group": "H, which leaves", "length_ang": 1.486, "bond_order": 0.92, "charge": -0.14}, {"atoms": "Si2–F1", "group": "F", "length_ang": 1.648, "bond_order": 0.59, "charge": -0.6, "hydrogen_bonds_accepted": 0, "angle_from_the_leaving_atom": 106}, {"atoms": "Si2–Si3", "group": "SiH₃", "length_ang": 2.352, "bond_order": 0.97, "charge": 0.37, "angle_from_the_leaving_atom": 111}, {"atoms": "Si2–Si4", "group": "SiH₃", "length_ang": 2.352, "bond_order": 0.97, "charge": 0.37, "angle_from_the_leaving_atom": 110}], "highest_filled_eV": -9.706, "lowest_empty_eV": 0.716}, "etchant_with_its_waters": {"molecules": "H₂O₂ + F⁻ + 3 H₂O", "highest_filled_eV": -10.671, "imaginary_modes_counted_as_real_per_cm": ["10i"]}}, "mechanism": "oxidation in several steps", "lowest_path_found": [{"point": "the reactants' complex", "molecules": "Si₃H₇F + H₂O₂ + F⁻ + 3 H₂O", "free_energy_at_25_C_kJ_per_mol": {"ωB97M-V": 31.9, "PBE0-D3(BJ)": 33.5, "r²SCAN-D4": 29.3, "LC-ωPBE-D3(BJ)": 36.6, "CCSD(T)": 40.7, "ωB97M-V in C-PCM": 26.3}, "energy_without_thermal_terms_by_ωB97M-V_kJ_per_mol": -41.3, "centre": "Si2", "centre's_charge": 0.73, "centre's_neighbours": [{"atoms": "Si2–H5", "group": "H, which leaves", "length_ang": 1.48, "bond_order": 0.92, "charge": -0.15}, {"atoms": "Si2–F1", "group": "F", "length_ang": 1.672, "bond_order": 0.54, "charge": -0.62, "hydrogen_bonds_accepted": 0, "angle_from_the_leaving_atom": 102}, {"atoms": "Si2–Si3", "group": "SiH₃", "length_ang": 2.348, "bond_order": 0.97, "charge": 0.37, "angle_from_the_leaving_atom": 114}, {"atoms": "Si2–Si4", "group": "SiH₃", "length_ang": 2.35, "bond_order": 0.97, "charge": 0.37, "angle_from_the_leaving_atom": 114}], "imaginary_modes_counted_as_real_per_cm": ["28i"]}, {"point": "held point 1", "what": "No lower saddle was found for this part, in which Si2–O7 forms and H19 moves from O7 to F8. In its place this is the structure relaxed with H5–O7 held apart, from which DFT falls to this part's other end when it's let go. But that descent doesn't close the held bond, and stops with those atoms still 2.28 Å apart.", "force_left_on_that_bond_eV_per_ang": 0.14, "free_energy_at_25_C_kJ_per_mol": {"ωB97M-V": 45.2, "PBE0-D3(BJ)": 48.9, "r²SCAN-D4": 43.3, "LC-ωPBE-D3(BJ)": 49.9, "CCSD(T)": 53.1, "ωB97M-V in C-PCM": 40.1}, "energy_without_thermal_terms_by_ωB97M-V_kJ_per_mol": -21.5, "centre": "Si2", "centre's_charge": 0.72, "centre's_neighbours": [{"atoms": "Si2–H5", "group": "H, which leaves", "length_ang": 1.488, "bond_order": 0.93, "charge": -0.14}, {"atoms": "Si2–F1", "group": "F", "length_ang": 1.667, "bond_order": 0.56, "charge": -0.62, "hydrogen_bonds_accepted": 0, "angle_from_the_leaving_atom": 102}, {"atoms": "Si2–Si3", "group": "SiH₃", "length_ang": 2.348, "bond_order": 0.97, "charge": 0.38, "angle_from_the_leaving_atom": 114}, {"atoms": "Si2–Si4", "group": "SiH₃", "length_ang": 2.356, "bond_order": 0.97, "charge": 0.38, "angle_from_the_leaving_atom": 113}], "other_changing_bonds": [{"atoms": "H5–O7", "length_ang": 2.965, "bond_order": 0}]}, {"point": "intermediate 1", "what": "an adduct", "molecules": "Si₃H₈O₂F⁻ + HF + 3 H₂O", "free_energy_at_25_C_kJ_per_mol": {"ωB97M-V": 32.1, "PBE0-D3(BJ)": 34.5, "r²SCAN-D4": 24.4, "LC-ωPBE-D3(BJ)": 39.7, "CCSD(T)": 42.4, "ωB97M-V in C-PCM": 22.0}, "energy_without_thermal_terms_by_ωB97M-V_kJ_per_mol": -43.2, "centre": "Si2", "centre's_charge": 0.75, "centre's_neighbours": [{"atoms": "Si2–H5", "group": "H, which leaves", "length_ang": 1.486, "bond_order": 0.91, "charge": -0.17}, {"atoms": "Si2–F1", "group": "F", "length_ang": 1.752, "bond_order": 0.43, "charge": -0.67, "hydrogen_bonds_accepted": 0, "angle_from_the_leaving_atom": 93}, {"atoms": "Si2–Si3", "group": "SiH₃", "length_ang": 2.353, "bond_order": 0.96, "charge": 0.35, "angle_from_the_leaving_atom": 119}, {"atoms": "Si2–Si4", "group": "SiH₃", "length_ang": 2.36, "bond_order": 0.94, "charge": 0.33, "angle_from_the_leaving_atom": 121}, {"atoms": "Si2–O7", "group": "O(O)", "length_ang": 1.98, "bond_order": 0.36, "charge": -0.46, "hydrogen_bonds_accepted": 2, "angle_from_the_leaving_atom": 87}]}, {"point": "saddle 1", "what": "Between the two ends of its descents, H5–O7 forms, Si2–H5 breaks, O6–O7 breaks and H18 moves from F8 to O6.", "unstable_mode_per_cm": "745i", "that_mode_mostly_changes": ["H5–O7", "O6–H18", "F8–H18", "O6–O7"], "free_energy_at_25_C_kJ_per_mol": {"ωB97M-V": 96.2, "PBE0-D3(BJ)": 77.3, "r²SCAN-D4": 40.5, "LC-ωPBE-D3(BJ)": 117.8, "CCSD(T)": 92.1, "ωB97M-V in C-PCM": 86.2}, "energy_without_thermal_terms_by_ωB97M-V_kJ_per_mol": 27.5, "centre": "Si2", "centre's_charge": 0.9, "centre's_neighbours": [{"atoms": "Si2–H5", "group": "H, which leaves", "length_ang": 1.604, "bond_order": 0.56, "charge": -0.18}, {"atoms": "Si2–F1", "group": "F", "length_ang": 1.695, "bond_order": 0.48, "charge": -0.64, "hydrogen_bonds_accepted": 0, "angle_from_the_leaving_atom": 161}, {"atoms": "Si2–Si3", "group": "SiH₃", "length_ang": 2.353, "bond_order": 0.93, "charge": 0.32, "angle_from_the_leaving_atom": 92}, {"atoms": "Si2–Si4", "group": "SiH₃", "length_ang": 2.355, "bond_order": 0.92, "charge": 0.3, "angle_from_the_leaving_atom": 92}, {"atoms": "Si2–O7", "group": "O(O)", "length_ang": 1.728, "bond_order": 0.62, "charge": -0.54, "hydrogen_bonds_accepted": 1, "angle_from_the_leaving_atom": 64}], "other_changing_bonds": [{"atoms": "H5–O7", "length_ang": 1.773, "bond_order": 0.18}, {"atoms": "O6–O7", "length_ang": 1.664, "bond_order": 0.74}, {"atoms": "O6–H18", "length_ang": 1.213, "bond_order": 0.41}, {"atoms": "F8–H18", "length_ang": 1.136, "bond_order": 0.41}]}, {"point": "the products' complex", "molecules": "Si₃H₇OF₂⁻ + 4 H₂O", "free_energy_at_25_C_kJ_per_mol": {"ωB97M-V": -428.7, "PBE0-D3(BJ)": -415.5, "r²SCAN-D4": -424.0, "LC-ωPBE-D3(BJ)": -420.4, "CCSD(T)": -430.3, "ωB97M-V in C-PCM": -430.7}, "energy_without_thermal_terms_by_ωB97M-V_kJ_per_mol": -515.5, "centre": "Si2", "centre's_charge": 1.17, "centre's_neighbours": [{"atoms": "Si2–H5", "group": "H(O), which leaves", "length_ang": 2.259, "bond_order": 0, "charge": 0.4}, {"atoms": "Si2–F1", "group": "F", "length_ang": 1.777, "bond_order": 0.42, "charge": -0.64, "hydrogen_bonds_accepted": 1}, {"atoms": "Si2–Si3", "group": "SiH₃", "length_ang": 2.355, "bond_order": 0.92, "charge": 0.32}, {"atoms": "Si2–Si4", "group": "SiH₃", "length_ang": 2.359, "bond_order": 0.91, "charge": 0.29}, {"atoms": "Si2–O6", "group": "OH", "length_ang": 1.699, "bond_order": 0.68, "charge": -0.87, "hydrogen_bonds_accepted": 1}, {"atoms": "Si2–F8", "group": "F", "length_ang": 1.799, "bond_order": 0.41, "charge": -0.65, "hydrogen_bonds_accepted": 1}]}], "barrier": {"at_25_C_kJ_per_mol": {"ωB97M-V": 96.2, "PBE0-D3(BJ)": 77.3, "r²SCAN-D4": 43.3, "LC-ωPBE-D3(BJ)": 117.8, "CCSD(T)": 92.1, "ωB97M-V in C-PCM": 86.2}, "range_over_the_methods_kJ_per_mol": 74.5, "that_range_as_percent_of_ωB97M-V's_barrier": 77, "by_ωB97M-V_it_runs": "from the separate reactants to saddle 1", "its_parts_by_ωB97M-V_kJ_per_mol": {"energy_in_a_vacuum": -39.0, "the_continuum": 66.5, "zero_point_energy": 1.2, "thermal_enthalpy": -7.3, "minus_T_times_entropy": 74.8}, "the_same_rise_by_the_structures'_B3LYP-D4_kJ_per_mol": 83.8}, "rates": [{"celsius": 25, "barrier_by_ωB97M-V_kJ_per_mol": 96.2, "log10_of_the_rate_per_second_with_1_mol_per_L_of_etchant_with_its_parts_together": {"ωB97M-V": -4.1, "PBE0-D3(BJ)": -0.7, "r²SCAN-D4": 5.2, "LC-ωPBE-D3(BJ)": -7.8, "CCSD(T)": -3.3, "ωB97M-V in C-PCM": -2.3}}, {"celsius": 80, "barrier_by_ωB97M-V_kJ_per_mol": 109.4, "log10_of_the_rate_per_second_with_1_mol_per_L_of_etchant_with_its_parts_together": {"ωB97M-V": -3.3, "PBE0-D3(BJ)": -0.5, "r²SCAN-D4": 4.8, "LC-ωPBE-D3(BJ)": -6.5, "CCSD(T)": -2.7, "ωB97M-V in C-PCM": -1.8}}], "other_minima": [{"point": "intermediate 2", "what": "an adduct", "molecules": "Si₃H₇F₂⁻ + H₂O₂ + 3 H₂O", "free_energy_at_25_C_kJ_per_mol": {"ωB97M-V": 12.2, "PBE0-D3(BJ)": 16.6, "r²SCAN-D4": 14.1, "LC-ωPBE-D3(BJ)": 18.8, "CCSD(T)": 22.6, "ωB97M-V in C-PCM": 7.4}, "energy_without_thermal_terms_by_ωB97M-V_kJ_per_mol": -64.4, "centre": "Si2", "centre's_charge": 0.78, "centre's_neighbours": [{"atoms": "Si2–H5", "group": "H, which leaves", "length_ang": 1.485, "bond_order": 0.91, "charge": -0.17}, {"atoms": "Si2–F1", "group": "F", "length_ang": 1.738, "bond_order": 0.45, "charge": -0.67, "hydrogen_bonds_accepted": 0, "angle_from_the_leaving_atom": 94}, {"atoms": "Si2–Si3", "group": "SiH₃", "length_ang": 2.35, "bond_order": 0.96, "charge": 0.34, "angle_from_the_leaving_atom": 119}, {"atoms": "Si2–Si4", "group": "SiH₃", "length_ang": 2.349, "bond_order": 0.96, "charge": 0.35, "angle_from_the_leaving_atom": 119}, {"atoms": "Si2–F8", "group": "F", "length_ang": 1.968, "bond_order": 0.29, "charge": -0.63, "hydrogen_bonds_accepted": 2, "angle_from_the_leaving_atom": 85}], "imaginary_modes_counted_as_real_per_cm": ["17i"]}], "net_reaction": {"about": "That bond's reaction with the neutral reagent, between separate molecules in the continuum with no explicit water, each at 1 mol/L but for water, which is pure. The path's own products may differ from these, as by taking up water. Against eight measured equilibria, ωB97M-V's net reactions are 28 kJ/mol (109%) too favourable for the four in which HF replaces a borate's OH, and 6 (47%) off on average for the rest.", "smiles": "F[SiH]([SiH3])[SiH3] + OO >> O + O[Si](F)([SiH3])[SiH3]", "free_energy_at_25_C_kJ_per_mol": {"ωB97M-V": -432.6, "PBE0-D3(BJ)": -425.4, "r²SCAN-D4": -428.9, "LC-ωPBE-D3(BJ)": -432.9, "CCSD(T)": -443.4, "ωB97M-V in C-PCM": -430.2}, "energy_without_thermal_terms_by_ωB97M-V_kJ_per_mol": -450.7}, "other_saddles_or_held_points": {"about": "These are the structures' own B3LYP-D4 energies, with no thermal terms, above the reactants' complex. None is on the paths above.", "list": [{"between": ["the reactants' complex", "intermediate 2"], "is_a_saddle": false, "energy_kJ_per_mol": 14.3, "changing_bonds_ang": ["Si–F 3.68"]}]}, "starts_in_the_search": 8152, "series": ["Si–H, with F or SiH₃ on the centre, in which what changes is the number of SiH₃ groups on the centre", "MF–H with two M′H₃ groups, in which what changes is the elements M and M′", "Si(SiH₃)₂F–H with each etchant"], "structures_ang": {"the separate cluster": ["F -0.343 1.756 -1.430", "Si 0.253 0.349 -0.811", "Si -1.535 -1.158 -0.560", "Si 1.355 0.847 1.206", "H 1.220 -0.153 -1.822", "H -0.989 -2.445 -0.057", "H -2.519 -0.628 0.420", "H -2.216 -1.387 -1.861", "H 1.949 -0.410 1.734", "H 0.391 1.387 2.200", "H 2.435 1.843 0.982"], "the reactants' complex": ["F -1.781 1.437 3.666", "Si -1.258 0.907 2.169", "Si -1.615 2.732 0.735", "Si 0.983 0.296 2.527", "H -2.161 -0.240 1.926", "O -0.482 -0.040 -0.050", "O -1.539 -0.558 -0.879", "F -0.391 -2.591 -1.831", "O 1.320 -1.258 -3.236", "O 1.119 -3.394 0.155", "O 1.092 1.059 -1.854", "H -0.330 3.164 0.127", "H -2.557 2.378 -0.359", "H -2.184 3.890 1.478", "H 1.456 0.789 3.850", "H 1.139 -1.184 2.505", "H 1.861 0.874 1.478", "H 0.105 0.452 -0.705", "H -1.119 -1.403 -1.255", "H 0.681 -1.823 -2.712", "H 2.186 -1.676 -3.120", "H 1.074 -2.688 0.816", "H 0.537 -3.081 -0.588", "H 0.640 1.705 -2.418", "H 1.225 0.255 -2.425"], "held point 1": ["F 1.170 0.307 3.891", "Si 0.776 0.022 2.296", "Si -1.567 -0.119 2.275", "Si 1.789 1.824 1.166", "H 1.452 -1.278 2.038", "O -0.459 0.800 -1.010", "O -0.074 -0.427 -0.358", "F -1.698 -2.013 -1.215", "O 2.331 -1.233 -1.457", "O 1.366 0.809 -3.044", "O -3.979 -0.800 -0.959", "H -2.171 0.896 1.378", "H -2.080 0.131 3.652", "H -2.018 -1.472 1.864", "H 0.834 2.944 0.970", "H 2.372 1.435 -0.140", "H 2.893 2.322 2.034", "H 0.163 0.841 -1.785", "H -0.779 -1.121 -0.716", "H 1.490 -1.026 -0.982", "H 2.214 -2.134 -1.793", "H 1.844 0.036 -2.660", "H 0.997 0.489 -3.881", "H -3.768 0.032 -0.511", "H -3.099 -1.265 -1.051"], "intermediate 1": ["F 0.032 -0.314 3.913", "Si -0.082 -0.402 2.167", "Si -1.993 0.968 2.090", "Si 2.066 0.548 1.941", "H -0.261 -1.877 2.179", "O -1.377 -1.100 -0.228", "O -0.111 -0.524 0.191", "F 1.461 -1.884 -0.949", "O 0.524 -1.710 -3.507", "O -1.476 0.028 -2.690", "O 0.097 1.867 -1.243", "H -2.194 1.662 0.790", "H -1.903 2.023 3.140", "H -3.237 0.199 2.382", "H 3.068 -0.261 2.690", "H 2.062 1.906 2.554", "H 2.564 0.696 0.546", "H -1.501 -0.685 -1.129", "H 0.773 -1.273 -0.411", "H 0.948 -1.803 -2.625", "H 1.206 -1.317 -4.073", "H -0.973 0.817 -2.397", "H -0.788 -0.558 -3.088", "H 0.089 1.066 -0.671", "H 1.006 1.925 -1.574"], "saddle 1": ["F 1.184 -1.803 -1.175", "Si 0.198 -1.644 0.195", "Si -0.822 -3.764 0.155", "Si 1.905 -1.379 1.794", "H -0.910 -1.069 1.202", "O -0.317 0.338 -1.870", "O -0.682 -0.265 -0.362", "F -2.034 1.911 -2.186", "O 1.803 1.770 -1.036", "O -1.703 3.857 -0.390", "O 0.004 2.165 0.995", "H 0.003 -4.840 -0.467", "H -1.143 -4.197 1.545", "H -2.112 -3.716 -0.594", "H 2.253 0.062 1.965", "H 3.174 -2.093 1.467", "H 1.446 -1.876 3.122", "H -1.203 1.153 -2.022", "H -2.549 4.023 0.053", "H 0.520 0.842 -1.649", "H 1.306 2.013 -0.216", "H -1.901 3.174 -1.076", "H -0.606 2.825 0.590", "H -0.351 1.304 0.693", "H 2.535 1.210 -0.733"], "the products' complex": ["F 1.457 1.341 0.596", "Si 1.224 -0.193 -0.270", "Si 3.492 -0.333 -0.889", "Si -0.357 0.879 -1.654", "H 0.557 -1.847 1.117", "O 0.745 -0.899 1.199", "O -3.108 -0.869 0.369", "F 0.965 -1.764 -1.108", "O -1.562 -2.905 -0.778", "O -1.525 0.207 2.319", "O -0.463 2.780 1.898", "H 4.346 0.783 -0.392", "H 3.628 -0.353 -2.375", "H 4.099 -1.604 -0.394", "H -1.110 -0.032 -2.560", "H 0.344 1.868 -2.526", "H -1.361 1.655 -0.871", "H 0.258 2.333 1.402", "H -2.574 -0.403 1.063", "H -3.345 -0.182 -0.271", "H -2.079 -2.163 -0.389", "H -0.673 -2.532 -0.937", "H -0.697 -0.223 1.999", "H -0.940 3.292 1.227", "H -1.323 1.164 2.224"], "intermediate 2": ["F 3.458 1.794 -0.469", "Si 1.761 1.418 -0.469", "Si 1.973 -0.757 0.395", "Si 1.410 1.708 -2.773", "H 1.418 2.525 0.460", "O -2.014 -2.817 0.995", "O -3.009 -2.028 0.307", "F -0.169 1.034 -0.444", "O -1.605 1.297 1.768", "O -1.570 -0.873 -1.642", "O -1.340 -1.124 2.973", "H 3.388 -1.217 0.493", "H 1.390 -0.852 1.764", "H 1.247 -1.742 -0.453", "H 0.921 0.441 -3.388", "H 2.636 2.112 -3.520", "H 0.371 2.743 -3.038", "H -1.743 -2.212 1.742", "H -2.478 -1.604 -0.425", "H -1.054 1.248 0.949", "H -1.236 2.035 2.276", "H -1.017 -0.170 -1.223", "H -0.931 -1.506 -2.003", "H -1.412 -0.219 2.570", "H -0.394 -1.236 3.155"]}, "run_times": ["search by a learned potential (OrbMol-v2) plus a model of solvation (25 atoms): 639 s on 32 vCPUs (AMD EPYC).", "convergence of saddles, with the descents to their ends, by B3LYP-D4 in C-PCM water, in PySCF, 3 runs (25 atoms): 508 to 786 s each on 8 vCPUs (AMD EPYC, Intel Xeon).", "relaxation of the lowest candidates by B3LYP-D4 in C-PCM water, in PySCF, 4 runs (25 atoms): 368 to 457 s each on 8 vCPUs (AMD EPYC, Intel Xeon).", "vibrations by B3LYP-D4 in C-PCM water, in PySCF, 6 runs (25 atoms): 653 to 773 s each on 16 vCPUs (AMD EPYC, Intel Xeon).", "search by a learned potential (OrbMol-v2) plus a model of solvation, 3 runs (11 to 14 atoms): 21 to 355 s each on 16 vCPUs (AMD EPYC, Intel Xeon).", "relaxation of the lowest candidates by B3LYP-D4 in C-PCM water, in PySCF, 5 runs (3 to 14 atoms): 17 to 152 s each on 4 vCPUs (AMD EPYC).", "vibrations by B3LYP-D4 in C-PCM water, in PySCF, 5 runs (3 to 14 atoms): 7 to 247 s each on 4 vCPUs (AMD EPYC).", "search by a learned potential (OrbMol-v2) plus a model of solvation, 2 runs (3 to 4 atoms): 10 to 60 s each on 4 vCPUs (AMD EPYC).", "def2-TZVPD single points in PySCF, in four functionals in SMD water, and in ωB97M-V also in C-PCM and a vacuum, 11 runs (3 to 25 atoms): 18 to 1,632 s each on 4 vCPUs (AMD EPYC)."]}